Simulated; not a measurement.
{"material": "Al₃Sc(111) on Al-ended Ti₃AlC₂(0001) (312 MAX structure)", "family": "metal films on conducting carbides and nitrides", "design": {"metal": "Al3Sc(111)", "substrate": "Ti3AlC2(0001):Al"}, "interface": "Al₃Sc(111) on Al-ended Ti₃AlC₂(0001) (312 MAX structure)", "metal_structure": "L1₂", "model": "A clean film on a clean face, at 0 K. It is strained to a common cell with at least six of its atoms to a layer, and never to a smaller one or a multiple of that, even where the two lattices match, so it usually meets the face at many different sites. The work of adhesion is the work to part them, or twice the metal's surface energy if that is less. The contact angle follows from it by the Young–Dupré equation.", "method": "r²SCAN+rVV10 with PAW at 450 eV, in the DFT code. The learned potential PET-MAD searched for the face's reconstruction and the film's placing, and DFT relaxed the lowest that it found, with the ceramic's lower half held and the film's outer layers rigid. There is no dipole correction. Each material's crystal and surface energy, and an insulator's band edges, were calculated once beforehand, and aren't among this design's timed runs.", "check_against_measurements": {"summary": "The work of adhesion was compared with published wetting, mostly read at second hand (Samsonov 1980, Xiao 1996, Nicholas 1998, Frage 2002, and others). Nearly all is of liquid drops, whose works were divided by 0.78, the median ratio of the liquids' measured tensions to the calculated surface energies. Only six pairs on these crystals were scored, too few for a verdict. Changes between Ag, Cu, Co and Ni on TiN were 0.89 J/m² off, against 1.68 for predicting none. The one change of substrate was 2.7 J/m² off, against a single doubtful angle for Co on ZrN, so the least change is supported only for a change of metal. On TiN and TiC, Ag, Cu, Co and Sn came out 0.5 to 1.2 J/m² too high. Pairs that reacted in the laboratory or were disputed were left out, though some are allowed here, such as Co on TiC. The angle was not scored, and the height is unchecked. Those six are all on the rock salt structure. Two that were found later, Cu on Mo₂C and Ag on Ti₂SnC, were missed by 0.1 and 0.2 J/m². The second was calculated to wet fully, so its value is just twice silver's surface energy. The other structures are unchecked, as are films of Sb, Bi and compounds.", "properties": {"work of adhesion": {"bar": "missed, with an error in a change of 1.30 J/m² where at most 0.45 was allowed, on 4 independent changes where 8 were needed", "least_change_taken_as_resolved": "1.5 J/m²"}}}, "known_limit": "The work to part is the strained film's, while the metal's surface energy is the unstrained one. The contact angle, the cap on the work of adhesion and any interface energy therefore mix the two, and may be biased where the strain changes the film's area by over 5%, as it does in this cell. The size of that bias wasn't calculated.", "warnings": ["This face's ending names its highest atoms, or an ionic crystal's highest cation, which needn't make up its whole outer plane.", "The film is perfectly ordered, and none of its elements is let gather at a face. Its contact angle is only formal."], "work_of_adhesion_J_per_m2": 2.35, "work_to_part_J_per_m2": 2.35, "work_to_part_before_sides_relax_J_per_m2": 2.54, "work_to_part_by_PET_MAD_J_per_m2": 2.14, "given_back_as_sides_relax_J_per_m2": {"film": 0.09, "ceramic": 0.1}, "contact_angle_degrees": 56, "metal_surface_energy_J_per_m2": 1.5, "ceramic_surface_energy_mean_of_both_faces_J_per_m2": 2.29, "first_layer_above_highest_ceramic_atom_angstrom": 2.39, "first_layer_to_nearest_ceramic_atom": {"Al–Ti": {"least_angstrom": 4.54, "mean_angstrom": 4.76, "film_atoms": 12, "film_atoms_near_the_least": 9, "near_means_within_angstrom": 0.35}, "Al–C": {"least_angstrom": 5.74, "mean_angstrom": 5.81, "film_atoms": 12, "film_atoms_near_the_least": 12, "near_means_within_angstrom": 0.35}, "Al–Al": {"least_angstrom": 2.62, "mean_angstrom": 2.71, "film_atoms": 12, "film_atoms_near_the_least": 12, "near_means_within_angstrom": 0.35}, "Sc–Ti": {"least_angstrom": 4.86, "mean_angstrom": 4.92, "film_atoms": 4, "film_atoms_near_the_least": 4, "near_means_within_angstrom": 0.35}, "Sc–C": {"least_angstrom": 5.82, "mean_angstrom": 6.01, "film_atoms": 4, "film_atoms_near_the_least": 4, "near_means_within_angstrom": 0.35}, "Sc–Al": {"least_angstrom": 2.84, "mean_angstrom": 2.89, "film_atoms": 4, "film_atoms_near_the_least": 4, "near_means_within_angstrom": 0.35}}, "in_the_top_angstrom_of_a_cell_of_the_bare_face": "1 Al", "area_angstrom2": 105.7, "film_principal_strains": [-0.0426, -0.0426], "angle_as_laid_between_film_shortest_in_plane_bond_and_face_shortest_repeat_degrees": 13.9, "k_mesh": [3, 3, 1], "crystals": ["Ti₃AlC₂ is indexed in P63/mmc, with a = 3.064 Å, c = 18.600 Å, as DFT relaxed it. It started from the Materials Project's entry mp-3747, which PET-MAD relaxed first.", "Al₃Sc is indexed in Pm-3m, with a = 4.079 Å, as DFT relaxed it. It started from the Materials Project's entry mp-2121, which PET-MAD relaxed first."], "structure_relaxed_by_PET_MAD": {"cell_angstrom": [[3.064, -10.614, 0.0], [10.724, -2.653, 0.0], [0.0, 0.0, 36.913]], "elements": ["Ti", "Ti", "Ti", "Ti", "Ti", "Ti", "Ti", "Ti", "Ti", "Ti", "Ti", "Ti", "Ti", "C", "C", "C", "C", "C", "C", "C", "C", "C", "C", "C", "C", "C", "Ti", "Ti", "Ti", "Ti", "Ti", "Ti", "Ti", "Ti", "Ti", "Ti", "Ti", "Ti", "Ti", "C", "C", "C", "C", "C", "C", "C", "C", "C", "C", "C", "C", "C", "Ti", "Ti", "Ti", "Ti", "Ti", "Ti", "Ti", "Ti", "Ti", "Ti", "Ti", "Ti", "Ti", "Al", "Al", "Al", "Al", "Al", "Al", "Al", "Al", "Al", "Al", "Al", "Al", "Al", "Ti", "Ti", "Ti", "Ti", "Ti", "Ti", "Ti", "Ti", "Ti", "Ti", "Ti", "Ti", "Ti", "C", "C", "C", "C", "C", "C", "C", "C", "C", "C", "C", "C", "C", "Ti", "Ti", "Ti", "Ti", "Ti", "Ti", "Ti", "Ti", "Ti", "Ti", "Ti", "Ti", "Ti", "C", "C", "C", "C", "C", "C", "C", "C", "C", "C", "C", "C", "C", "Ti", "Ti", "Ti", "Ti", "Ti", "Ti", "Ti", "Ti", "Ti", "Ti", "Ti", "Ti", "Ti", "Al", "Al", "Al", "Al", "Al", "Al", "Al", "Al", "Al", "Al", "Al", "Al", "Al", "Al", "Al", "Al", "Al", "Al", "Al", "Al", "Al", "Al", "Al", "Al", "Al", "Sc", "Sc", "Sc", "Sc", "Al", "Al", "Al", "Al", "Al", "Al", "Al", "Al", "Al", "Al", "Al", "Al", "Sc", "Sc", "Sc", "Sc", "Al", "Al", "Al", "Al", "Al", "Al", "Al", "Al", "Al", "Al", "Al", "Al", "Sc", "Sc", "Sc", "Sc", "Al", "Al", "Al", "Al", "Al", "Al", "Al", "Al", "Al", "Al", "Al", "Al", "Sc", "Sc", "Sc", "Sc"], "positions_angstrom": [[9.192, -8.845, 5.5], [6.128, -8.845, 5.5], [3.064, -8.845, 5.5], [7.66, -6.191, 5.5], [4.596, -6.191, 5.5], [12.256, -8.845, 5.5], [6.128, -3.538, 5.5], [3.064, -3.538, 5.5], [10.724, -6.191, 5.5], [7.66, -11.498, 5.5], [1.532, -0.884, 5.5], [9.192, -3.538, 5.5], [10.724, -11.498, 5.5], [10.724, -9.729, 6.523], [7.66, -9.729, 6.523], [4.596, -9.729, 6.523], [9.192, -7.076, 6.523], [6.128, -7.076, 6.523], [3.064, -7.076, 6.523], [7.66, -4.422, 6.523], [4.596, -4.422, 6.523], [1.532, -4.422, 6.523], [6.128, -1.769, 6.523], [3.064, -1.769, 6.523], [10.724, -4.422, 6.523], [12.256, -12.383, 6.523], [12.256, -10.614, 7.852], [9.192, -10.614, 7.852], [6.128, -10.614, 7.852], [10.724, -7.961, 7.852], [7.66, -7.961, 7.852], [4.596, -7.961, 7.852], [9.192, -5.307, 7.852], [6.128, -5.307, 7.852], [3.064, -5.307, 7.852], [7.66, -2.654, 7.852], [4.596, -2.654, 7.852], [1.532, -2.654, 7.852], [0.0, -0.0, 7.852], [9.192, -8.845, 9.13], [6.128, -8.845, 9.13], [3.064, -8.845, 9.13], [7.66, -6.192, 9.13], [4.596, -6.192, 9.13], [12.256, -8.845, 9.13], [6.128, -3.538, 9.13], [3.064, -3.538, 9.13], [10.724, -6.192, 9.13], [7.66, -11.499, 9.13], [1.532, -0.885, 9.13], [9.192, -3.538, 9.13], [10.724, -11.499, 9.13], [10.723, -9.73, 10.205], [7.66, -9.73, 10.205], [4.596, -9.73, 10.205], [9.191, -7.076, 10.205], [6.128, -7.076, 10.205], [3.064, -7.076, 10.205], [7.66, -4.423, 10.205], [4.596, -4.423, 10.205], [1.532, -4.423, 10.205], [6.128, -1.769, 10.205], [3.064, -1.769, 10.205], [10.723, -4.423, 10.205], [12.255, -12.383, 10.205], [12.256, -10.614, 12.492], [9.192, -10.614, 12.492], [6.128, -10.614, 12.492], [10.724, -7.96, 12.492], [7.66, -7.96, 12.492], [4.596, -7.96, 12.492], [9.192, -5.307, 12.492], [6.128, -5.307, 12.492], [3.064, -5.307, 12.492], [7.66, -2.653, 12.492], [4.596, -2.653, 12.492], [1.532, -2.653, 12.492], [0.0, 0.0, 12.492], [10.723, -9.733, 14.785], [7.66, -9.732, 14.785], [4.597, -9.727, 14.783], [9.189, -7.081, 14.783], [6.129, -7.078, 14.789], [3.066, -7.076, 14.785], [7.662, -4.426, 14.785], [4.602, -4.427, 14.783], [1.532, -4.427, 14.78], [6.131, -1.772, 14.785], [3.068, -1.771, 14.78], [10.724, -4.422, 14.779], [12.257, -12.382, 14.785], [9.186, -8.851, 15.862], [6.127, -8.846, 15.864], [3.066, -8.841, 15.861], [7.66, -6.197, 15.864], [4.6, -6.194, 15.864], [12.254, -8.848, 15.858], [6.135, -3.545, 15.862], [3.068, -3.544, 15.851], [10.72, -6.195, 15.851], [7.662, -11.504, 15.858], [1.535, -0.884, 15.851], [9.195, -3.539, 15.858], [10.725, -11.501, 15.862], [12.253, -10.609, 17.165], [9.188, -10.621, 17.165], [6.13, -10.612, 17.155], [10.707, -7.963, 17.155], [7.652, -7.964, 17.17], [4.598, -7.953, 17.17], [9.188, -5.309, 17.155], [6.134, -5.313, 17.171], [3.067, -5.31, 17.154], [7.667, -2.656, 17.166], [4.607, -2.669, 17.155], [1.533, -2.655, 17.138], [10.732, -2.639, 17.155], [10.704, -9.731, 18.455], [7.65, -9.748, 18.467], [4.594, -9.719, 18.46], [9.182, -7.087, 18.46], [6.129, -7.078, 18.484], [3.056, -7.062, 18.465], [7.679, -4.425, 18.467], [4.61, -4.428, 18.461], [1.517, -4.42, 18.42], [6.139, -1.79, 18.456], [3.069, -1.788, 18.421], [10.737, -4.414, 18.419], [12.268, -12.369, 18.454], [9.164, -8.864, 19.556], [6.117, -8.866, 19.553], [3.062, -8.813, 19.557], [7.684, -6.189, 19.554], [4.582, -6.173, 19.553], [12.21, -8.816, 19.518], [6.159, -3.552, 19.56], [3.044, -3.555, 19.508], [10.72, -6.168, 19.508], [7.657, -11.555, 19.52], [1.556, -0.895, 19.508], [9.244, -3.516, 19.518], [10.726, -11.5, 19.548], [12.0, -10.359, 21.807], [9.108, -11.007, 21.807], [6.26, -10.854, 21.792], [10.526, -7.794, 21.788], [7.54, -8.018, 21.822], [4.596, -7.835, 21.822], [9.323, -5.085, 21.789], [6.231, -5.389, 21.822], [2.801, -5.309, 21.788], [8.037, -2.552, 21.808], [4.536, -2.924, 21.79], [1.527, -2.657, 21.706], [10.972, -2.576, 21.785], [12.237, -11.128, 24.296], [17.604, -12.341, 24.165], [13.79, -16.437, 24.041], [19.122, -17.643, 24.163], [10.288, -13.019, 24.292], [15.64, -14.359, 24.04], [11.928, -18.374, 24.164], [17.278, -19.713, 24.161], [9.628, -10.381, 24.292], [14.893, -11.778, 24.159], [11.062, -15.745, 24.162], [16.517, -16.999, 24.041], [12.937, -13.79, 24.343], [18.356, -14.94, 24.345], [14.651, -19.06, 24.344], [19.908, -20.354, 24.322], [14.54, -13.285, 26.665], [9.187, -11.942, 26.684], [16.1, -18.577, 26.678], [10.729, -17.267, 26.654], [12.634, -15.293, 26.675], [17.997, -16.587, 26.665], [11.113, -9.968, 26.683], [16.453, -11.296, 26.653], [11.858, -12.622, 26.681], [17.21, -13.931, 26.675], [13.408, -17.928, 26.663], [18.762, -19.237, 26.652], [15.314, -15.933, 26.551], [9.954, -14.615, 26.647], [13.79, -10.62, 26.648], [8.411, -9.296, 26.649], [11.485, -14.164, 29.058], [16.847, -15.491, 29.058], [13.017, -19.471, 29.058], [18.379, -20.798, 29.058], [13.4, -12.174, 29.058], [18.762, -13.501, 29.058], [14.932, -17.481, 29.058], [20.294, -18.808, 29.058], [14.166, -14.828, 29.058], [19.528, -16.154, 29.058], [15.698, -20.134, 29.058], [21.06, -21.461, 29.058], [10.719, -11.511, 29.058], [16.081, -12.838, 29.058], [12.251, -16.818, 29.058], [17.613, -18.144, 29.058], [12.251, -11.068, 31.413], [17.613, -12.395, 31.413], [13.783, -16.375, 31.413], [19.145, -17.702, 31.413], [10.336, -13.059, 31.413], [15.698, -14.385, 31.413], [11.868, -18.366, 31.413], [17.23, -19.692, 31.413], [9.57, -10.405, 31.413], [14.932, -11.732, 31.413], [11.102, -15.712, 31.413], [16.464, -17.039, 31.413], [13.017, -13.722, 31.413], [18.379, -15.049, 31.413], [14.549, -19.029, 31.413], [19.911, -20.356, 31.413]]}, "structure_relaxed_by_DFT": {"cell_angstrom": [[3.064, -10.614, 0.0], [10.724, -2.653, 0.0], [0.0, 0.0, 36.913]], "elements": ["Ti", "Ti", "Ti", "Ti", "Ti", "Ti", "Ti", "Ti", "Ti", "Ti", "Ti", "Ti", "Ti", "C", "C", "C", "C", "C", "C", "C", "C", "C", "C", "C", "C", "C", "Ti", "Ti", "Ti", "Ti", "Ti", "Ti", "Ti", "Ti", "Ti", "Ti", "Ti", "Ti", "Ti", "C", "C", "C", "C", "C", "C", "C", "C", "C", "C", "C", "C", "C", "Ti", "Ti", "Ti", "Ti", "Ti", "Ti", "Ti", "Ti", "Ti", "Ti", "Ti", "Ti", "Ti", "Al", "Al", "Al", "Al", "Al", "Al", "Al", "Al", "Al", "Al", "Al", "Al", "Al", "Ti", "Ti", "Ti", "Ti", "Ti", "Ti", "Ti", "Ti", "Ti", "Ti", "Ti", "Ti", "Ti", "C", "C", "C", "C", "C", "C", "C", "C", "C", "C", "C", "C", "C", "Ti", "Ti", "Ti", "Ti", "Ti", "Ti", "Ti", "Ti", "Ti", "Ti", "Ti", "Ti", "Ti", "C", "C", "C", "C", "C", "C", "C", "C", "C", "C", "C", "C", "C", "Ti", "Ti", "Ti", "Ti", "Ti", "Ti", "Ti", "Ti", "Ti", "Ti", "Ti", "Ti", "Ti", "Al", "Al", "Al", "Al", "Al", "Al", "Al", "Al", "Al", "Al", "Al", "Al", "Al", "Al", "Al", "Al", "Al", "Al", "Al", "Al", "Al", "Al", "Al", "Al", "Al", "Sc", "Sc", "Sc", "Sc", "Al", "Al", "Al", "Al", "Al", "Al", "Al", "Al", "Al", "Al", "Al", "Al", "Sc", "Sc", "Sc", "Sc", "Al", "Al", "Al", "Al", "Al", "Al", "Al", "Al", "Al", "Al", "Al", "Al", "Sc", "Sc", "Sc", "Sc", "Al", "Al", "Al", "Al", "Al", "Al", "Al", "Al", "Al", "Al", "Al", "Al", "Sc", "Sc", "Sc", "Sc"], "positions_angstrom": [[9.192, -8.845, 5.5], [6.128, -8.845, 5.5], [3.064, -8.845, 5.5], [7.66, -6.191, 5.5], [4.596, -6.191, 5.5], [12.256, -8.845, 5.5], [6.128, -3.538, 5.5], [3.064, -3.538, 5.5], [10.724, -6.191, 5.5], [7.66, -11.498, 5.5], [1.532, -0.884, 5.5], [9.192, -3.538, 5.5], [10.724, -11.498, 5.5], [10.724, -9.729, 6.523], [7.66, -9.729, 6.523], [4.596, -9.729, 6.523], [9.192, -7.076, 6.523], [6.128, -7.076, 6.523], [3.064, -7.076, 6.523], [7.66, -4.422, 6.523], [4.596, -4.422, 6.523], [1.532, -4.422, 6.523], [6.128, -1.769, 6.523], [3.064, -1.769, 6.523], [10.724, -4.422, 6.523], [12.256, -12.383, 6.523], [12.256, -10.614, 7.852], [9.192, -10.614, 7.852], [6.128, -10.614, 7.852], [10.724, -7.961, 7.852], [7.66, -7.961, 7.852], [4.596, -7.961, 7.852], [9.192, -5.307, 7.852], [6.128, -5.307, 7.852], [3.064, -5.307, 7.852], [7.66, -2.654, 7.852], [4.596, -2.654, 7.852], [1.532, -2.654, 7.852], [0.0, -0.0, 7.852], [9.192, -8.845, 9.13], [6.128, -8.845, 9.13], [3.064, -8.845, 9.13], [7.66, -6.192, 9.13], [4.596, -6.192, 9.13], [12.256, -8.845, 9.13], [6.128, -3.538, 9.13], [3.064, -3.538, 9.13], [10.724, -6.192, 9.13], [7.66, -11.499, 9.13], [1.532, -0.885, 9.13], [9.192, -3.538, 9.13], [10.724, -11.499, 9.13], [10.723, -9.73, 10.205], [7.66, -9.73, 10.205], [4.596, -9.73, 10.205], [9.191, -7.076, 10.205], [6.128, -7.076, 10.205], [3.064, -7.076, 10.205], [7.66, -4.423, 10.205], [4.596, -4.423, 10.205], [1.532, -4.423, 10.205], [6.128, -1.769, 10.205], [3.064, -1.769, 10.205], [10.723, -4.423, 10.205], [12.255, -12.383, 10.205], [12.256, -10.614, 12.492], [9.192, -10.614, 12.492], [6.128, -10.614, 12.492], [10.724, -7.96, 12.492], [7.66, -7.96, 12.492], [4.596, -7.96, 12.492], [9.192, -5.307, 12.492], [6.128, -5.307, 12.492], [3.064, -5.307, 12.492], [7.66, -2.653, 12.492], [4.596, -2.653, 12.492], [1.532, -2.653, 12.492], [0.0, 0.0, 12.492], [10.72, -9.732, 14.782], [7.656, -9.731, 14.781], [4.596, -9.726, 14.779], [9.185, -7.079, 14.779], [6.127, -7.078, 14.782], [3.064, -7.076, 14.781], [7.659, -4.427, 14.781], [4.598, -4.428, 14.779], [1.529, -4.425, 14.774], [6.128, -1.773, 14.782], [3.064, -1.772, 14.774], [10.722, -4.423, 14.774], [12.255, -12.382, 14.782], [9.185, -8.85, 15.857], [6.125, -8.846, 15.862], [3.063, -8.841, 15.857], [7.658, -6.196, 15.862], [4.596, -6.193, 15.862], [12.251, -8.847, 15.853], [6.132, -3.544, 15.857], [3.065, -3.543, 15.846], [10.719, -6.195, 15.846], [7.66, -11.504, 15.853], [1.531, -0.883, 15.846], [9.192, -3.538, 15.853], [10.722, -11.501, 15.858], [12.25, -10.611, 17.152], [9.187, -10.624, 17.152], [6.128, -10.621, 17.14], [10.708, -7.964, 17.141], [7.652, -7.966, 17.154], [4.595, -7.957, 17.154], [9.193, -5.306, 17.14], [6.132, -5.315, 17.154], [3.058, -5.31, 17.14], [7.666, -2.656, 17.151], [4.602, -2.669, 17.141], [1.53, -2.657, 17.13], [10.729, -2.644, 17.141], [10.702, -9.734, 18.436], [7.647, -9.752, 18.444], [4.589, -9.722, 18.437], [9.184, -7.09, 18.437], [6.126, -7.08, 18.462], [3.05, -7.059, 18.444], [7.682, -4.426, 18.443], [4.606, -4.427, 18.437], [1.515, -4.419, 18.409], [6.137, -1.79, 18.436], [3.064, -1.789, 18.409], [10.736, -4.416, 18.41], [12.263, -12.368, 18.436], [9.16, -8.868, 19.529], [6.115, -8.868, 19.524], [3.06, -8.813, 19.528], [7.68, -6.195, 19.523], [4.582, -6.176, 19.524], [12.209, -8.817, 19.496], [6.158, -3.559, 19.527], [3.055, -3.556, 19.489], [10.713, -6.182, 19.489], [7.654, -11.556, 19.496], [1.546, -0.887, 19.489], [9.238, -3.518, 19.496], [10.721, -11.502, 19.529], [11.962, -10.346, 21.79], [9.099, -11.002, 21.79], [6.256, -10.86, 21.761], [10.493, -7.811, 21.762], [7.542, -8.032, 21.796], [4.59, -7.83, 21.796], [9.329, -5.08, 21.76], [6.242, -5.381, 21.795], [2.792, -5.307, 21.76], [8.036, -2.543, 21.79], [4.58, -2.936, 21.762], [1.53, -2.658, 21.676], [10.968, -2.532, 21.762], [12.245, -11.13, 24.278], [17.621, -12.331, 24.138], [13.789, -16.435, 24.018], [19.129, -17.646, 24.15], [10.286, -13.019, 24.28], [15.643, -14.356, 24.02], [11.924, -18.376, 24.149], [17.281, -19.727, 24.137], [9.63, -10.378, 24.281], [14.895, -11.77, 24.15], [11.045, -15.734, 24.136], [16.516, -17.001, 24.019], [12.928, -13.791, 24.305], [18.363, -14.932, 24.306], [14.658, -19.069, 24.305], [19.912, -20.353, 24.277], [14.533, -13.289, 26.635], [9.187, -11.937, 26.664], [16.101, -18.577, 26.648], [10.727, -17.262, 26.615], [12.632, -15.289, 26.647], [17.996, -16.575, 26.635], [11.116, -9.968, 26.664], [16.458, -11.292, 26.614], [11.857, -12.622, 26.664], [17.214, -13.929, 26.647], [13.419, -17.931, 26.635], [18.762, -19.24, 26.614], [15.316, -15.932, 26.498], [9.95, -14.608, 26.608], [13.789, -10.626, 26.607], [8.421, -9.293, 26.607], [11.486, -14.163, 29.026], [16.848, -15.489, 29.026], [13.018, -19.47, 29.026], [18.38, -20.796, 29.026], [13.401, -12.173, 29.026], [18.762, -13.499, 29.026], [14.933, -17.48, 29.026], [20.294, -18.806, 29.026], [14.167, -14.826, 29.026], [19.528, -16.153, 29.026], [15.699, -20.133, 29.026], [21.06, -21.46, 29.026], [10.72, -11.509, 29.026], [16.082, -12.836, 29.026], [12.252, -16.816, 29.026], [17.614, -18.143, 29.026], [12.252, -11.067, 31.381], [17.614, -12.394, 31.381], [13.784, -16.374, 31.381], [19.146, -17.701, 31.381], [10.337, -13.057, 31.381], [15.699, -14.384, 31.381], [11.869, -18.364, 31.381], [17.231, -19.691, 31.381], [9.571, -10.404, 31.381], [14.933, -11.73, 31.381], [11.103, -15.71, 31.381], [16.465, -17.037, 31.381], [13.018, -13.72, 31.381], [18.38, -15.047, 31.381], [14.55, -19.027, 31.381], [19.912, -20.354, 31.381]]}, "run_times": ["search of a film's placings with PET-MAD (220 atoms): 151 s on 16 vCPUs (AMD EPYC).", "r²SCAN+rVV10 relaxation of a slab (220 atoms): 518 s on 60 vCPUs (Intel Xeon).", "r²SCAN+rVV10 relaxation of a slab, 4 runs (64 to 156 atoms): 89 to 1,871 s each on 16 vCPUs (AMD EPYC, Intel Xeon)."]}